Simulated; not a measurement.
{"material": "amorphous P₀.₇Si₀.₃O₂.₀₁N₀.₂₂ on GaN", "family": "amorphous insulators on GaN and silicon carbide", "design": {"channel": "GaN", "host": "P", "guest": "Si", "share": 0.3, "nitrogen": 0.1}, "what": "one cell of amorphous P₀.₇Si₀.₃O₂.₀₁N₀.₂₂", "formula": "N8O68P24Si10", "method": "Quenched from the melt with the learned potential PET-MAD, which also gave the vibrations, and relaxed with its cell in r²SCAN (our DFT code). The gap with vibrations is from one snapshot, so its difference from the gap at rest is noisy. A gap is at Γ. It passes over one filled level for every 20 anions, and up to as many empty ones that are spread over fewer than ten atoms. The optical permittivity is from r²SCAN in VASP.", "check_against_measurements": {"summary": "Barriers for holes were compared with 18 photoemission values from three groups, mostly of simple oxides on GaN. A change of insulator within one group's values was 0.63 eV off, against 1.03 eV for predicting no change, but among the metal oxides alone it was hardly better than predicting no change. Barriers for electrons failed the same check (1.6 eV off, no better than no change), and oxynitrides, the interface's own dipole and the other properties are unchecked.", "properties": {"barrier for holes": {"bar": "missed, with an error in a change of 0.63 eV, where 0.5 was allowed and predicting no change gives 1.03", "least_change_taken_as_resolved": "0.65 eV"}}, "failed": {"barrier for electrons": "an error in a change of 1.63 eV, against a bar of 0.50 and 1.60 for predicting no change"}}, "known_limit": "Against 12 measured cases on GaN and SiC, ten of this method's conduction edges were within about 0.8 eV, as often high as low. MgO's was about 3 eV too low, and that of an oxide of Al and Ti 1.5 eV too high. So a change in the barrier for electrons between insulators was no better than predicting none.", "caveats": ["By our own rule, a cell is partly crystallised if its cations' strongest Bragg peak is over half a perfect crystal's. Glassy ones have 0.15 to 0.4 of it, and some lie between.", "The hybrid's gaps of these glasses can miss those of real films by about 2 eV either way. Silica's is 9.9 eV against a measured 8.9 (Afanas'ev and Stesmans, 2000), and MgO's barriers on GaN are 2.3 eV for holes and 0.1 for electrons, against a measured 1.2 and 2.8 (Supardan and colleagues, 2019)."], "quench_ps": 13.8, "partly_crystallised": false, "density_g_cm3": 2.04, "optical_permittivity_zz": 2.045, "gap_ev": {"r2scan": 5.367, "hse06": 6.423, "dielectric_dependent_pbe0": 9.642, "dielectric_dependent_pbe0_with_vibrations": 9.413}, "cations": {"P": {"anions_around": 4.0, "median_bond_angstrom": 1.581}, "Si": {"anions_around": 4.3, "median_bond_angstrom": 1.657}}, "largest_force_left_ev_angstrom": 0.067, "structure_from_learned_potential": {"lattice_angstrom": [[12.276, 0.0, 0.0], [0.0, 12.276, 0.0], [0.0, 0.0, 12.276]], "sites_fractional": [["O", 0.8159, 0.6754, 0.911], ["P", 0.1643, 0.0134, 0.9232], ["O", 0.2063, 0.8463, 0.3906], ["N", 0.0797, 0.0004, 0.2196], ["P", 0.8385, 0.7206, 0.2294], ["O", 0.5352, 0.8241, 0.1789], ["P", 0.4457, 0.3504, 0.3623], ["O", 0.8584, 0.0809, 0.9522], ["O", 0.3836, 0.2041, 0.8237], ["Si", 0.2289, 0.2252, 0.3575], ["O", 0.1028, 0.2847, 0.6164], ["O", 0.7068, 0.3431, 0.9947], ["O", 0.3534, 0.1637, 0.0292], ["Si", 0.4963, 0.5045, 0.5394], ["O", 0.5671, 0.4719, 0.6535], ["O", 0.3789, 0.7238, 0.7637], ["O", 0.2442, 0.5362, 0.7617], ["Si", 0.7612, 0.396, 0.8876], ["P", 0.2895, 0.7736, 0.4329], ["O", 0.484, 0.047, 0.9124], ["O", 0.8771, 0.7334, 0.1027], ["P", 0.189, 0.5573, 0.4393], ["P", 0.6112, 0.0837, 0.9105], ["O", 0.72, 0.1099, 0.474], ["Si", 0.8839, 0.2981, 0.5056], ["O", 0.353, 0.2615, 0.3651], ["N", 0.7516, 0.5707, 0.6616], ["O", 0.5101, 0.63, 0.4907], ["P", 0.1036, 0.362, 0.5255], ["P", 0.4817, 0.6956, 0.8411], ["O", 0.0597, 0.549, 0.9186], ["O", 0.6751, 0.9821, 0.955], ["O", 0.7353, 0.1928, 0.2826], ["O", 0.383, 0.5343, 0.6078], ["O", 0.1617, 0.8002, 0.1565], ["O", 0.6726, 0.4755, 0.8283], ["O", 0.4492, 0.4277, 0.2729], ["O", 0.5511, 0.2733, 0.3607], ["O", 0.6865, 0.9149, 0.2943], ["P", 0.5953, 0.2905, 0.0271], ["O", 0.7506, 0.7402, 0.5282], ["P", 0.7974, 0.636, 0.5593], ["Si", 0.2986, 0.6357, 0.8287], ["N", 0.9779, 0.4025, 0.491], ["O", 0.1968, 0.6914, 0.8948], ["O", 0.2712, 0.9878, 0.2127], ["N", 0.3915, 0.809, 0.5087], ["Si", 0.9494, 0.5409, 0.4613], ["P", 0.8026, 0.9878, 0.0006], ["O", 0.1934, 0.2645, 0.8206], ["O", 0.0956, 0.9619, 0.8431], ["O", 0.4098, 0.6016, 0.9004], ["O", 0.5017, 0.3349, 0.9709], ["P", 0.089, 0.2312, 0.8818], ["O", 0.6417, 0.1317, 0.8074], ["O", 0.3732, 0.7053, 0.3477], ["O", 0.2724, 0.1467, 0.6576], ["O", 0.6118, 0.477, 0.4581], ["O", 0.7614, 0.3477, 0.4922], ["O", 0.9102, 0.6395, 0.2795], ["N", 0.7119, 0.7135, 0.2372], ["O", 0.2281, 0.6668, 0.4908], ["O", 0.848, 0.0322, 0.3244], ["P", 0.8782, 0.7507, 0.9775], ["O", 0.5302, 0.7818, 0.9048], ["O", 0.8695, 0.4528, 0.9376], ["P", 0.7234, 0.4484, 0.4236], ["P", 0.1653, 0.9178, 0.1593], ["P", 0.6459, 0.5422, 0.7231], ["N", 0.1804, 0.4699, 0.5502], ["O", 0.6001, 0.2997, 0.1532], ["O", 0.9279, 0.6259, 0.5632], ["O", 0.4375, 0.3955, 0.4809], ["O", 0.1182, 0.1364, 0.9584], ["O", 0.1459, 0.3075, 0.4163], ["P", 0.8004, 0.943, 0.2449], ["Si", 0.281, 0.4706, 0.6529], ["P", 0.292, 0.232, 0.7359], ["O", 0.0659, 0.5763, 0.4099], ["O", 0.9973, 0.1979, 0.8046], ["O", 0.7186, 0.4043, 0.3042], ["O", 0.2519, 0.5086, 0.3518], ["O", 0.8516, 0.8745, 0.9552], ["N", 0.8079, 0.5438, 0.4439], ["O", 0.5689, 0.7815, 0.3792], ["O", 0.8758, 0.8431, 0.2695], ["O", 0.1829, 0.9604, 0.0336], ["O", 0.2843, 0.0377, 0.8792], ["P", 0.1809, 0.0655, 0.2654], ["P", 0.0716, 0.6702, 0.8701], ["P", 0.7907, 0.1318, 0.3821], ["Si", 0.6485, 0.2924, 0.2735], ["O", 0.2073, 0.0937, 0.3891], ["O", 0.5716, 0.6389, 0.764], ["O", 0.8944, 0.2052, 0.4103], ["O", 0.0543, 0.3333, 0.9465], ["N", 0.7946, 0.9793, 0.1271], ["O", 0.0388, 0.6795, 0.7572], ["P", 0.3777, 0.1184, 0.9231], ["P", 0.6203, 0.8017, 0.2579], ["O", 0.8898, 0.2446, 0.6237], ["O", 0.9808, 0.4038, 0.763], ["P", 0.4667, 0.7338, 0.4353], ["O", 0.1922, 0.1911, 0.231], ["Si", 0.9903, 0.4429, 0.8894], ["Si", 0.9162, 0.2875, 0.7426], ["O", 0.3193, 0.3478, 0.6937], ["O", 0.009, 0.7446, 0.9554], ["O", 0.8017, 0.303, 0.8044], ["O", 0.6161, 0.1626, 0.0147]]}, "structure_after_r2scan": {"lattice_angstrom": [[12.271, 0.428, -0.234], [0.428, 11.846, 0.438], [-0.234, 0.438, 12.494]], "sites_fractional": [["O", 0.8172, 0.6971, 0.944], ["P", 0.1847, 0.9846, 0.9246], ["O", 0.2327, 0.882, 0.4107], ["N", 0.0809, 0.0306, 0.1832], ["P", 0.8492, 0.72, 0.2351], ["O", 0.5486, 0.8663, 0.1726], ["P", 0.4404, 0.3277, 0.3716], ["O", 0.8678, 0.0999, 0.9786], ["O", 0.3793, 0.1853, 0.8145], ["Si", 0.231, 0.2361, 0.3328], ["O", 0.0798, 0.2759, 0.5321], ["O", 0.7095, 0.3283, 0.9971], ["O", 0.3552, 0.1536, 0.0184], ["Si", 0.5023, 0.4741, 0.5429], ["O", 0.5565, 0.4625, 0.6717], ["O", 0.3539, 0.7318, 0.7432], ["O", 0.2346, 0.5392, 0.7296], ["Si", 0.7588, 0.3912, 0.8932], ["P", 0.3087, 0.7847, 0.4398], ["O", 0.5006, 0.0356, 0.92], ["O", 0.9128, 0.7116, 0.128], ["P", 0.166, 0.601, 0.4329], ["P", 0.6167, 0.0909, 0.9268], ["O", 0.7484, 0.1055, 0.4916], ["Si", 0.9311, 0.3005, 0.4982], ["O", 0.3545, 0.2336, 0.3799], ["N", 0.7384, 0.5633, 0.664], ["O", 0.5195, 0.5891, 0.4589], ["P", 0.105, 0.3858, 0.4694], ["P", 0.462, 0.6961, 0.8201], ["O", 0.061, 0.5341, 0.9289], ["O", 0.6985, 0.9865, 0.9641], ["O", 0.7541, 0.2034, 0.3012], ["O", 0.3834, 0.5211, 0.5902], ["O", 0.1451, 0.8048, 0.1939], ["O", 0.6647, 0.4833, 0.8394], ["O", 0.4161, 0.4157, 0.2854], ["O", 0.5509, 0.2535, 0.3578], ["O", 0.6968, 0.9097, 0.3125], ["P", 0.5961, 0.2924, 0.0362], ["O", 0.6901, 0.743, 0.5334], ["P", 0.7606, 0.6389, 0.5561], ["Si", 0.2865, 0.63, 0.8029], ["N", 0.9791, 0.4363, 0.4493], ["O", 0.1902, 0.6754, 0.8797], ["O", 0.27, 0.9847, 0.2164], ["N", 0.4239, 0.7867, 0.5078], ["Si", 0.9243, 0.5805, 0.4415], ["P", 0.8167, 0.002, 0.0258], ["O", 0.1894, 0.2688, 0.8255], ["O", 0.1202, 0.9327, 0.8459], ["O", 0.4029, 0.5879, 0.8715], ["O", 0.5001, 0.3481, 0.9799], ["P", 0.0913, 0.2188, 0.8833], ["O", 0.6369, 0.1607, 0.831], ["O", 0.3718, 0.7157, 0.3433], ["O", 0.2328, 0.1345, 0.6775], ["O", 0.6269, 0.4168, 0.5055], ["O", 0.8013, 0.3383, 0.4567], ["O", 0.9079, 0.6252, 0.308], ["N", 0.724, 0.7252, 0.2181], ["O", 0.2377, 0.6824, 0.4934], ["O", 0.8604, 0.0222, 0.3432], ["P", 0.8972, 0.754, 0.0036], ["O", 0.4991, 0.7794, 0.8893], ["O", 0.8658, 0.4474, 0.9416], ["P", 0.7192, 0.4395, 0.4329], ["P", 0.1648, 0.921, 0.1624], ["P", 0.634, 0.541, 0.7248], ["N", 0.1826, 0.4747, 0.5224], ["O", 0.6086, 0.3037, 0.1589], ["O", 0.888, 0.6512, 0.5489], ["O", 0.4431, 0.3652, 0.4882], ["O", 0.1328, 0.1112, 0.952], ["O", 0.1577, 0.3464, 0.3632], ["P", 0.8065, 0.9456, 0.2639], ["Si", 0.2766, 0.4683, 0.6302], ["P", 0.2749, 0.2223, 0.7378], ["O", 0.0474, 0.6401, 0.4516], ["O", 0.0013, 0.193, 0.8032], ["O", 0.6798, 0.4215, 0.3135], ["O", 0.1939, 0.5715, 0.3263], ["O", 0.8852, 0.8867, 1.0], ["N", 0.7745, 0.5535, 0.4485], ["O", 0.5753, 0.7518, 0.353], ["O", 0.8882, 0.8346, 0.2811], ["O", 0.2025, 0.9262, 0.0382], ["O", 0.3047, 0.0072, 0.8884], ["P", 0.1804, 0.0829, 0.2407], ["P", 0.0638, 0.6607, 0.8755], ["P", 0.8155, 0.1321, 0.4019], ["Si", 0.6483, 0.2944, 0.2825], ["O", 0.1798, 0.1118, 0.3628], ["O", 0.5565, 0.6493, 0.7466], ["O", 0.9271, 0.186, 0.4252], ["O", 0.0513, 0.3121, 0.9549], ["N", 0.7921, 0.9937, 0.148], ["O", 0.0058, 0.6807, 0.7724], ["P", 0.3848, 0.1006, 0.9219], ["P", 0.6287, 0.8131, 0.2517], ["O", 0.9015, 0.2766, 0.623], ["O", 0.9805, 0.4091, 0.7718], ["P", 0.4795, 0.7126, 0.4209], ["O", 0.2172, 0.2066, 0.2044], ["Si", 0.9865, 0.4349, 0.8978], ["Si", 0.9145, 0.298, 0.7441], ["O", 0.3012, 0.3349, 0.6785], ["O", 0.0215, 0.7338, 0.9704], ["O", 0.8026, 0.307, 0.8056], ["O", 0.6087, 0.1567, 0.0338]]}, "run_times": ["r²SCAN and HSE06 on the channel's crystal in our DFT code (4 atoms): 11 s on 16 vCPUs (Intel Xeon).", "melt, quench and vibrations of the glass with PET-MAD, 6 runs (110 atoms): 2,059 to 2,691 s each on 4 vCPUs (AMD EPYC).", "r²SCAN relaxation of the glass in our DFT code, with no result: 6,489 s on 16 vCPUs (Intel Xeon).", "r²SCAN relaxation of the glass in our DFT code, 5 runs (110 atoms): 301 to 938 s each on 16 vCPUs (Intel Xeon).", "levels of the glass in our DFT code, once with HSE06 and twice with dielectric-dependent PBE0, 5 runs (110 atoms): 314 to 472 s each on 16 vCPUs (Intel Xeon).", "melt and quench of the insulator on the channel with PET-MAD, 10 runs (296 atoms): 1,608 to 2,346 s each on 16 vCPUs (AMD EPYC).", "r²SCAN relaxation of the stack in our DFT code, 10 runs (386 atoms): 638 to 2,522 s each on 16 vCPUs (Intel Xeon)."]}